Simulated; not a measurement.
{"step": "MoH2(Cp)* → MoH(Cp)* + H*", "abbreviations": {"Cp": "cyclopentadienyl, C5H5"}, "face": "tetragonal MoSi₂(110)", "about": "Part of a network of reactions for the thermal atomic layer deposition of MoSi2 on itself. The slab was cut from the crystal at rev-vdW-DF2's lattice (a = 3.215, c = 7.867 Å), and is 6.8 Å thick, with its lowest 50% of atoms held and Mo and Si outermost. In rev-vdW-DF2 its surface energy is 8% above that of the lowest face that was tried, (112), at chemical potentials midway between those of the film's equilibria with its two neighbouring solids. In rev-vdW-DF2's tests of this slab with Cl, CO and an adatom, a finer k-mesh than the energies' moved an energy of adsorption by up to 0.005 eV (0.2%), a wider cell (where the site was the same) by 0.007 eV (0.3%), and more held layers by 0.04 eV (2.1%), where the percentages are of those energies' mean size. The film is taken to be this form of the crystal, though it may grow in another, or be amorphous.", "method": "Plane-wave PAW DFT in our DFT code. rev-vdW-DF2 made the structures and vibrations, from starts that learned potentials proposed, and r²SCAN+rVV10, optB88-vdW and RPBE are single points on those structures. optB88-vdW is close kin to rev-vdW-DF2, so their agreement shows little, and RPBE has no dispersion, so it binds large fragments too weakly. A star marks what is adsorbed. Each fragment is alone in its cell on a clean face, where a film that grows is crowded and rough. Energies are electronic, with no zero-point energy unless they say so. The slab is Mo28Si56, with its lowest 42 atoms held, in a cell of 1.25 nm² by 25 Å, with a dipole correction. Its k-mesh is 2×2 shifted for structures and 3×3 for energies, which are extrapolated from a Gaussian smearing of 0.2 eV. Each energy had a search for lower electronic states. rev-vdW-DF2's also tested for a magnet, and the other methods have spin only where it found one. Wavenumbers are with the slab held still, so by the reduced mass the stretch of a bond to one of its atoms is too low, by up to about half where that atom is much the lighter. Reactants and products are each at their lowest found, and apart, from runs that aren't among those timed here. Atoms count as bonded within 1.22 times the sum of their covalent radii plus 0.1 Å, and hollows of different stacking aren't told apart.", "search": "The learned potential PET-MAD began 18 scans and 40 guesses with the bonds half made, and refined the lowest, which it also tried at 24 other places. Another learned potential climbed from 32 copies of the lowest tops. DFT tried 2 of the lowest paths, and a lower one may exist. Moves between sites and conformers are taken to be faster than the step. One calculator jumped between all these structures, which is the likely cause of any warning on its trajectory's energy.", "known_errors": ["Against 15 barriers of small molecules on Ru, Rh, Ir and NiAl, derived from measurements (three are those of functionals that match molecular beams, one of them RPBE), the mean absolute error was 0.41 eV (46% of the mean size) in rev-vdW-DF2, 0.50 (55%) in r²SCAN+rVV10, 0.35 (39%) in optB88-vdW and 0.16 (18%) in RPBE. On average rev-vdW-DF2 put the 7 from the gas 0.56 eV (77%) too low, the 5 splittings on the surface 0.29 eV (31%) too low and the 3 recombinations 0.28 eV (22%) too high. In rev-vdW-DF2, 29 differences between them of over 0.2 eV (0.87 on average) were 58% off, and 86% had the right sign. So rev-vdW-DF2 missed our pass mark (0.2 eV and 25%, with differences under 50% off and 85% right in sign). RPBE met it. Trends between faces are barely tested. No measured case had a halogen, a precursor or a large ligand, or was on Mo or a silicide.", "In all 26 whole reactions that were checked against tabulated enthalpies (of metal halides, carbonyls and RuO₄), all four methods put the way from the gaseous precursor to the film too far uphill, by a mean 1.6 to 1.9 eV a molecule (47% to 57% of the mean size). Their spread doesn't show this error, and how it's shared among the steps is unknown.", "A random 162 steps were searched again on PET-MAD alone, about three times as hard and from another seed. In rev-vdW-DF2 its top was over 0.1 eV lower (about 14% of a typical barrier) in 24, and that much higher in 11. Only 10 of the lower ones were converged saddles that lead to the products, and those were at most 0.5 eV lower.", "As a test of the program alone, VASP made r²SCAN+rVV10 single points on the same structures for 1099 steps of smaller fragments without spin. Its barriers differed from our DFT code's by a mean 0.004 eV (0.6% of their mean size), and by at most 0.03."], "outcome": "The top is a saddle that was converged on DFT's forces, with a negative curvature along its mode. DFT relaxations from its two sides gave the structures before and after it. Those could stop at 0.05 eV/Å, so either may be a shelf and no true minimum.", "top_above_the_reactants_eV": {"rev-vdW-DF2": 0.37, "r²SCAN+rVV10": 0.36, "optB88-vdW": 0.38, "RPBE": 0.36, "range": "0.02 eV, 5% of their mean size (0.02 eV without RPBE)"}, "reaction_energy_eV": {"rev-vdW-DF2": -0.13, "r²SCAN+rVV10": -0.1, "optB88-vdW": -0.17, "RPBE": -0.13, "range": "0.07 eV, 53% of their mean size (0.07 eV without RPBE)", "signs": "agree"}, "rates": {"about": "By transition-state theory, at kT/h over the highest in free energy of the top and the two sides, with no tunnelling, diffusion or count of equivalent paths. Where two fragments meet, a constant is per site, and is to be multiplied by both coverages. The adsorbate's atoms vibrate harmonically on a rigid slab, with imaginary modes and those under 50 cm⁻¹ raised to that, which understates the entropy of what is loosely bound.", "°C": [200, 300, 400], "forward": {"rev-vdW-DF2_zero_point_change_to_the_top_eV": -0.04, "rev-vdW-DF2_prefactor_over_the_top_at_300_°C_per_s": "1.1e+13", "log10_rate_constant_per_s": {"rev-vdW-DF2": [9.6, 10.2, 10.7], "r²SCAN+rVV10": [9.6, 10.3, 10.7], "optB88-vdW": [9.4, 10.1, 10.6], "RPBE": [9.7, 10.3, 10.8], "range": [0.3, 0.2, 0.2], "range_without_RPBE": [0.2, 0.2, 0.1]}}, "backward": {"rev-vdW-DF2_zero_point_change_to_the_top_eV": 0.0, "rev-vdW-DF2_prefactor_over_the_top_at_300_°C_per_s": "3.6e+12", "log10_rate_constant_per_s": {"rev-vdW-DF2": [7.3, 8.2, 8.9], "r²SCAN+rVV10": [7.7, 8.5, 9.1], "optB88-vdW": [6.7, 7.7, 8.4], "RPBE": [7.4, 8.3, 9.0], "range": [1.0, 0.8, 0.7], "range_without_RPBE": [1.0, 0.8, 0.7]}}}, "in_rev-vdW-DF2": {"apart": {"MoH2(Cp)*": "Mo to 2 Mo and 2 Si; C to 1 Mo; H to 1 Mo (×2)", "MoH(Cp)*": "Mo to 2 Mo and 2 Si; C to 1 Mo; H to 1 Mo (×2)", "H*": "H to 1 Mo"}, "along_the_path": {"before": {"eV_against_the_top_on_the_structures_mesh": -0.36, "parting_Mo1–H12_Å": 1.87, "bonded": "Mo to 2 Mo and 2 Si; C to 1 Mo; H to 1 Mo (×2)"}, "top": {"eV_against_the_top_on_the_structures_mesh": 0.0, "parting_Mo1–H12_Å": 2.97, "bonded": "Mo to 2 Mo and 2 Si; C to 1 Mo; H to 1 Mo (×3)"}, "after": {"eV_against_the_top_on_the_structures_mesh": -0.1, "parting_Mo1–H12_Å": 3.39, "bonded": "Mo to 2 Mo and 2 Si; C to 1 Mo; H to 1 Mo (×2); H to 1 Mo and 1 Si"}}, "at_the_top": {"bonds_to_the_slab_Å": {"Mo1–Si(s)": [2.39, 2.39], "Mo1–Mo(s)": [2.67, 3.15], "C2–Mo(s)": [2.6], "H3–Mo(s)": [2.16], "H12–Mo(s)": [1.8], "H13–Mo(s)": [1.85]}, "own_bonds_Å": {"Mo1–C2": 2.27, "Mo1–C4": 2.3, "C2–C4": 1.44, "Mo1–C6": 2.36, "C4–C6": 1.43, "Mo1–C8": 2.36, "C6–C8": 1.42, "Mo1–C10": 2.31, "C2–C10": 1.44, "C8–C10": 1.43, "Mo1–H13": 1.89}, "bader_charge_e": -0.59, "bader_charges_e": {"Mo1": 0.62, "C2": -0.23, "C4": -0.12, "C6": -0.12, "C8": -0.12, "C10": -0.12}, "work_function_eV": {"clean": 4.45, "with_it": 3.92}, "d_band_centre_of_the_bonded_atoms_when_clean_eV": -0.11, "largest_move_of_a_slab_atom_Å": 0.26, "wavenumbers_cm-1": "394i 79 86 116 153 176 192 330 352 364 408 577 584 763 777 783 795 812 827 875 911 958 1013 1023 1046 1091 1210 1244 1310 1335 1345 1390 1397 1486 2737 3123 3130 3140 3145", "structure_Å": "Mo1 0.00 0.00 1.85; C2 -2.03 -0.72 2.57; H3 -2.98 -1.04 2.07; C4 -1.04 -1.62 3.11; H5 -0.97 -2.68 2.89; C6 -0.23 -0.88 4.02; H7 0.63 -1.27 4.56; C8 -0.70 0.46 4.05; H9 -0.26 1.27 4.62; C10 -1.81 0.58 3.17; H11 -2.41 1.47 2.99; H12 1.96 2.11 1.14; H13 1.89 0.12 1.76; Si(s) -0.85 1.41 0.12; Si(s) 0.15 -1.56 0.04; Mo(s) -2.41 -0.82 0.00; Mo(s) 1.81 0.72 0.01"}}, "run_times": ["a search for a fragment's poses with the learned potential PET-MAD (97 atoms): 703 s on 16 vCPUs (AMD EPYC).", "a search for a step's saddles with the learned potential PET-MAD (97 atoms): 848 s on 16 vCPUs (Intel Xeon).", "rev-vdW-DF2 search for a saddle and its ends in our DFT code, with the learned potential PET-MAD choosing the steps (97 atoms): 1,160 s on 16 vCPUs (Intel Xeon).", "rev-vdW-DF2 relaxation of a slab in our DFT code (84 atoms): 23 s on 16 vCPUs (AMD EPYC).", "rev-vdW-DF2 single point on a slab in our DFT code, with a search for lower electronic states, 3 runs (84 to 97 atoms): 23 to 345 s each on 16 vCPUs (AMD EPYC, Intel Xeon).", "r²SCAN+rVV10 single point on a slab in our DFT code, with a search for lower electronic states, 2 runs (84 to 97 atoms): 89 to 311 s each on 16 vCPUs (AMD EPYC, Intel Xeon).", "optB88-vdW single point on a slab in our DFT code, with a search for lower electronic states, 2 runs (84 to 97 atoms): 34 to 98 s each on 16 vCPUs (AMD EPYC, Intel Xeon).", "RPBE single point on a slab in our DFT code, with a search for lower electronic states, 2 runs (84 to 97 atoms): 37 to 61 s each on 16 vCPUs (AMD EPYC, Intel Xeon).", "searches for saddles and their ends with a learned potential, and not DFT (97 atoms): 18 s on one shared H100.", "rev-vdW-DF2 force constants of an adsorbate by finite differences in our DFT code, 3 runs (97 atoms): 255 to 496 s each on 16 vCPUs (AMD EPYC, Intel Xeon)."]}